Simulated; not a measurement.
{"formula": "TlCdMnBr5", "space_group": "C2/c", "property": "orbital make-up of the electronic states", "method": {"name": "r²SCAN+U+rVV10 (U = 1.7 eV on Mn), with Löwdin's projections of the states", "program": "our DFT code", "known_error": "In our tests on eleven compounds of Cr to Ni, VASP's U, which acts on other orbitals than our DFT code's, gave the d states 1 to 9 points more of the valence edge, in one made the lowest empty state another band's, and moved the d states' centre up by up to 0.4 eV and the anion's p down by up to 0.6 in the five where those were compared, while another choice of orbitals often changes a share by 10 to 60% of itself."}, "notes": ["Our DFT code projects the states on free atoms' orbitals, made orthogonal by Löwdin's method, and our own script averages over energy, so counts and shares are approximate.", "A shell's centre is the mean energy of the middle 80% of its filled states, over all its element's atoms, and its marks are the means around their 10% and 90% points. Its count includes its share of the bonds, so a formally empty shell has one too.", "In our tests against measurement (in arXiv:1505.05245 and arXiv:2007.11150), r²SCAN put the d states of Zn and Cd 1.6 to 3.2 eV too high.", "Energies are from the valence-band top, and states are counted down to −12 eV, or −17 for Tl 6s, Tl 6p, Cd 4d and Br 4p. A shell may have gaps between its marks, so its centre is a mean and needn't be a level. Weight in a distant band can pull a mark far out, and the centre too.", "The U lowers the filled states of the shell that it acts on and raises the empty ones, so these figures depend on its size.", "The shares of the highest filled and the lowest empty state are means over any states that are degenerate with them. Those within 0.3 eV can differ, since a flatter band nearby can outweigh that state.", "These states are calculated without spin–orbit coupling, which would split Br 4p and Tl 6p.", "The remaining notes are on the crystal's structure and ground state.", "In our tests on five chlorides and bromides, the gap in r²SCAN with a U was up to 1.5 eV too narrow.", "r²SCAN+U+rVV10 can choose the wrong magnetic order, or give one to a crystal that really has none."], "caution": "Some of these results are doubtful; see the notes after them.", "values": {"filled_shells": {"Tl 6s": {"electrons_per_atom": 2.0, "centre_eV": -3.22, "lower_mark_eV": -4.4, "upper_mark_eV": -0.3}, "Tl 6p": {"electrons_per_atom": 0.8, "centre_eV": null, "lower_mark_eV": null, "upper_mark_eV": -1.1}, "Cd 4d": {"electrons_per_atom": 10.0, "centre_eV": -7.36, "lower_mark_eV": -7.6, "upper_mark_eV": -7.2}, "Mn 3d": {"electrons_per_atom": 5.2, "centre_eV": -2.95, "lower_mark_eV": -3.9, "upper_mark_eV": -0.8}, "Br 4p": {"electrons_per_atom": 5.6, "centre_eV": -1.63, "lower_mark_eV": -3.6, "upper_mark_eV": -0.4}}, "shares_within_0.3_eV_of_the_valence_band_top_percent": {"Br 4p": 76, "Tl 6s": 12, "Mn 3d": 10, "Cd 4d": 1, "the rest": 1}, "shares_within_0.3_eV_of_the_conduction_band_bottom_percent": {"Br 4p": 18, "Mn 3d": 11, "Tl 6p": 5, "Tl 6s": 1, "the rest": 65}, "shares_of_the_highest_filled_state_percent": {"Br 4p": 73, "Tl 6s": 14, "Mn 3d": 11, "Cd 4d": 1, "the rest": 1}, "shares_of_the_lowest_empty_state_percent": {"Br 4p": 18, "Mn 3d": 6, "Tl 6s": 2, "the rest": 73}}, "structure": {"cell": {"a": 9.115, "b": 12.34, "c": 9.708, "beta": 110.95}, "sites": [["Tl", "4e", 0, 0.3524, 0.25], ["Cd", "4a", 0, 0, 0], ["Mn", "4e", 0, 0.681, 0.25], ["Br", "4e", 0, 0.0874, 0.25], ["Br", "8f", 0.126, 0.2037, 0.6116], ["Br", "8f", 0.1856, 0.4309, 0.9573]], "relaxed_in": "r²SCAN+U+rVV10 (U = 1.7 eV on Mn)", "starting_structure": "a calculated one from the Alexandria database"}, "ground_state": {"method": "r²SCAN+U+rVV10", "program": "our DFT code", "energy_above_hull_meV_per_atom": 71, "magnetic_order": "antiferromagnetic"}, "notes_on_the_results": {"notes": ["Part of Tl 6p lies far down, among the s bands, which pull its lower mark down to −14.1 eV, and can pull its centre too, which comes out at −4.24 eV, so neither is given as a value.", "The rest of the states lies in shells that aren't named, such as most elements' outer s, or in no orbital, as between the atoms. At the conduction-band bottom it is so large that the named shells are a poor description. Most metals' empty p shells aren't projected on, so their neighbours' counts and shares take in part of that weight."]}, "run_times": {"this_property": ["Our DFT code, r²SCAN+U+rVV10 single point with density of states (32 atoms, 3×3×3 k-mesh, 210-point k-mesh for the density of states, spin-polarised): 9.9 min on 16 vCPUs (Intel Xeon)."]}}